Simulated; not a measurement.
{"formula": "KTl2PO4", "space_group": "Pmn2_1", "property": "relaxed structure and formation energy", "method": {"name": "r²SCAN+rVV10", "program": "our DFT code", "known_error": "On layered crystals in our tests, it missed measured formation enthalpies by 0.08 eV per atom and volumes by 1.9% on average. Its competing phases and elements may have used any of our builds. Put on one zero, their energies agreed within 0.13 meV per atom in nine of ten, but about one magnetic run in fifty ended in another state."}, "notes": ["A learned potential took the relaxation's first steps, and DFT finished it. No distortion of lower symmetry was looked for, except any that an order of spins or orbitals brings, so the crystal may be unstable against one.", "The values with spin–orbit coupling rest on a further run, with no atom moved. All the others leave it out. In our tests on six compounds, our DFT code and VASP differed by 0.01 eV per atom on average in the coupling's effect on the formation energy.", "The hull is built from a list of measured and predicted phases of these elements, in the same method. Most of those were relaxed by a learned potential and then loosely by DFT, which in a few left the potential's cell as it was.", "Without spin–orbit coupling, which lowers free atoms of Tl, Pb, Bi and Po, the cohesive energy is too high.", "A label such as O1 counts that element's sites, in the structure's order.", "The formation energy is relative to bcc K, hcp Tl, black P (measured enthalpies usually start from red P or else from white P, which lies higher) and O₂ molecules.", "Our list of phases has no other structure of this formula, so none was compared.", "The gap in r²SCAN+rVV10 is typically 20 to 30% too narrow, by our tests."], "values": {"formation_energy_eV_per_atom": -1.887, "energy_above_hull_meV_per_atom": 56, "cohesive_energy_eV_per_atom": 4.46, "band_gap_eV": 1.58, "gap_is_direct": false, "least_direct_gap_eV": 1.79, "density_g_per_cm3": 6.01, "volume_Å3_per_atom": 18.76, "magnetic_order": "none", "formation_energy_with_spin_orbit_eV_per_atom": -1.851, "band_gap_with_spin_orbit_eV": 1.51, "least_direct_gap_with_spin_orbit_eV": 1.72, "dimensions_of_bonding": 2, "is_polar": true, "nearest_neighbours_Å": {"P–O": 1.54, "Tl–O": 2.42, "K–O": 2.61}, "neighbours": {"K": "7 O (5 at 2.61 to 2.78 and 2 at 3.12 Å)", "Tl": "3 O (1 at 2.42, 1 at 2.50 and 1 at 2.55 Å) [distorted TlO₃ trigonal pyramid]", "P": "4 O (2 at 1.54, 1 at 1.55 and 1 at 1.57 Å)", "O1": "1 P at 1.57 Å, 2 Tl at 2.50 Å and 2 K at 2.78 Å", "O2": "1 P at 1.55 Å, 2 Tl at 2.55 Å and 1 K at 2.61 Å", "O3": "1 P at 1.54 Å, 1 Tl at 2.42 Å and 2 K at 2.66 and 3.12 Å"}, "shortest_distances_of_other_pairs_Å": {"K–P": 3.17, "Tl–Tl": 3.58, "K–Tl": 3.7}, "lowest_mixture_of_other_formulas": [{"formula": "Tl3PO4", "space_group": "P6_3", "share_of_atoms": 0.667, "formation_energy_eV_per_atom": -1.697, "structure_is_from": "the Materials Project"}, {"formula": "K3PO4", "space_group": "Pnma", "share_of_atoms": 0.333, "formation_energy_eV_per_atom": -2.436, "structure_is_from": "the Materials Project"}], "energy_above_that_mixture_meV_per_atom": 56}, "structure": {"cell": {"a": 7.606, "b": 7.102, "c": 5.556}, "sites": [["K", "2a", 0, 0.1389, 0], ["Tl", "4b", 0.2354, 0.6625, 0.0034], ["P", "2a", 0, 0.9068, 0.5127], ["O", "2a", 0, 0.1282, 0.5005], ["O", "2a", 0, 0.829, 0.2525], ["O", "4b", 0.1672, 0.8469, 0.6483]], "relaxed_in": "r²SCAN+rVV10", "before_relaxation": {"source": "a calculated one from the Alexandria database", "space_group": "Pmn2_1", "cell": {"a": 7.748, "b": 8.073, "c": 5.589}, "sites": [["K", "2a", 0, 0.1155, 0], ["Tl", "4b", 0.2492, 0.6922, 0.0031], ["P", "2a", 0, 0.882, 0.4948], ["O", "2a", 0, 0.0773, 0.5087], ["O", "2a", 0, 0.8307, 0.2222], ["O", "4b", 0.1667, 0.8147, 0.615]]}}, "notes_on_the_results": {"notes": ["Through its 3 O, Tl shares corners with 2 Tl (Tl–O–Tl 89 to 107°) and 3 P. Through its 4 O, P shares corners with 6 Tl. That count leaves out K.", "The strongest bonds, judged by their lengths, form layers, and the shortest contact between those is Tl–Tl at 3.62 Å.", "No moments survive from a start with parallel spins.", "The band gap is indirect, from the zone-boundary point k = (0, 0.5, 0) to Γ. The least direct gap lies at Γ. Here k is in the reciprocal axes of the conventional cell."]}, "run_times": {"relaxation_and_ground_state": ["The learned potential PET-MAD, first guess at the structure, which DFT may not use (16 atoms): 16 s on 4 vCPUs (AMD EPYC).", "Our DFT code, r²SCAN+rVV10 single point, 2 runs (16 atoms): 14 s (24 k-points) and 34 s (36 k-points, spin-polarised) on 4 vCPUs (Intel Xeon).", "Our DFT code, r²SCAN+rVV10 relaxation, 3 runs (16 atoms): from 5 s (36 k-points, 2 steps) to 24 s (36 k-points, 10 steps) on 16 vCPUs, summing to 48 s.", "Our DFT code, r²SCAN+rVV10 single point with band energies (16 atoms, 36 k-points, bands at 72 k-points): 11 s on 16 vCPUs (Intel Xeon).", "Our DFT code, r²SCAN+rVV10 single point with band energies (16 atoms, 36 k-points, bands at 16 k-points): 25 s on 4 vCPUs (Intel Xeon).", "Our DFT code, r²SCAN+rVV10+SOC single point with band energies (16 atoms, 24 k-points, bands at 14 k-points): 15 s on 16 vCPUs (Intel Xeon).", "Together these used 26 vCPU-minutes."]}}